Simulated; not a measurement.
{"material": "amorphous SiO₂/largely crystalline HfO₂ with an oxide layer of 75% Sc and 25% C", "family": "dipole layers between amorphous silica and largely crystalline hafnia", "design": {"dopant": "Sc", "codopant": "C", "share": 25}, "added_cations_1e14_per_cm2": {"C": 1.81, "Sc": 5.44}, "method": "Learned potentials made this structure. NEP89 quenched the two films, and PET-MAD relaxed them, and then, with every mass set to 25 u, melted the middle of the stack at 5000 K, held it at 3200 K for 4.5 ps, cooled it to 1400 K in 9 ps and then to 100 K, and relaxed it. r²SCAN at 500 eV (PAW, Γ point, dipole correction) then relaxed it for up to 12 steps, towards 0.12 eV/Å. Atoms tagged 0 stayed where the potentials put them, and those tagged 2 moved as one body. The undoped stacks' and crystalline oxides' values were calculated beforehand in the DFT code, with the same PAW files. A threshold shift is the vacuum step of a blank, which is the same stack with a layer of HfO₂, less this stack's. In trials with C alone, no chain of bonds joined the silica to the hafnia in 12 of 16 cells. The shift of such a cell is that of two separate faces with the oxide between them, and not of a bonded gate stack. About half of the carbon was free CO₂.", "check_against_measurements": "This method missed its check: for six elements, differences between mean shifts were 0.32 V off, where 0.25 was allowed and predicting no change gives 0.44. That supports a large change's direction, and not its size. The other quantities are unchecked. No measured shift was compared for C. Measured with Sc alone, in other stacks: −0.05 V for a whole film of its oxide, with fixed charge taken out (Adachi et al., ECS Transactions 11(4), 157, 2007).", "limits": "There is no silicon channel, gate metal or fixed charge, and the layer was put at the interface by hand. The potentials have no explicit long-range electrostatics. PET-MAD's energies favour large dipoles more than r²SCAN's do, so it probably exaggerates differences between layers. The slab's free faces can set its gap. The melt's height is fixed by an assumed volume for each oxide, which the added thickness mostly repeats.", "note": "This is one small glass. Its step scatters from glass to glass by 0.6 to 1.2 V, depending on the layer, so only the mean of many is a prediction. A state's shares are as the DFT code divides it among the atoms, and another division would give other shares.", "zero_of_the_shifts": "The blank only adds HfO₂ to HfO₂, which should shift nothing, yet its vacuum step lies 0.26 ± 0.05 V from that of the stack with no layer, for an unknown cause. So the zero of these shifts is unsure by about that much, and those from the blank were mostly more negative than the measured ones. This layer's mean shift is negative from the blank and positive from the stack with no layer, so the calculation doesn't show which way it moves a threshold.", "threshold_shift_of_all_cells_V": {"mean": -0.112, "standard_error": 0.085, "cells": 128, "mean_from_the_stack_with_no_layer": 0.152}, "r2SCAN": {"vacuum_step_hafnia_less_silica_eV": -2.344, "slab_gap_eV": 4.069, "highest_filled_state_shares": {"Si": 0.01, "O": 0.94, "Hf": 0.02, "Sc": 0.02, "C": 0.0}, "lowest_empty_state_shares": {"Si": 0.0, "O": 0.39, "Hf": 0.61, "Sc": 0.0, "C": 0.0}, "threshold_shift_V": 0.322, "largest_force_left_eV_per_angstrom": 0.076, "dopants": {"C": {"effective_coordination_number": 2.94, "oxygen_bond_angstrom": 1.284, "share_of_its_oxygens_on_Si": 0.17, "share_of_its_oxygens_on_Hf": 0.33}, "Sc": {"effective_coordination_number": 4.87, "oxygen_bond_angstrom": 2.078, "share_of_its_oxygens_on_Si": 0.24, "share_of_its_oxygens_on_Hf": 0.72}}, "Si_O_Si_bridges": 43, "oxygens_on_one_Si": 10, "O_O_bonds": 0}, "structure_from_the_learned_potentials": {"cell_angstrom": [10.5, 10.5, 29.0], "elements": "Si O Si O Si O Si Si O O O Si O Si O O O Si O O O O Si O Si O O O O Si O O O O O O Si Si Si Si Si O O O O O Si O O O O O O O O O Si O O O Si Si O O O Si O Si O O Si Si O O Hf Hf O O Hf O Hf O O O O Hf Hf O Hf O Hf O O Hf O O O O O Hf O Hf O O O O Hf O O O O Hf O O Hf O O Hf Hf O O Hf O Hf Hf O Hf O O O Hf O O O Hf O O O O O O Hf Hf O Sc O O O O Sc O C O O O Sc O C O O O O Sc Sc Sc", "tags": "010100001111110111111101100110010010111010000111100000100001010011010010121221122121122112221112211121211111221211112211122212121221221222121222111111111111111111111", "positions_angstrom": [[3.743, 9.258, 7.211], [7.239, 4.375, 12.285], [0.996, 9.025, 6.369], [3.668, 1.567, 10.816], [5.669, 6.847, 7.377], [3.729, 0.395, 7.424], [1.188, 6.043, 6.05], [9.689, 3.949, 5.819], [6.674, 6.44, 13.935], [1.81, 3.276, 14.595], [8.759, 6.635, 15.291], [8.694, 1.454, 9.297], [1.425, 8.302, 10.503], [1.484, 3.825, 10.697], [6.398, 7.084, 8.802], [9.369, 10.285, 18.264], [1.106, 2.244, 10.761], [10.216, 6.034, 15.515], [0.372, 4.585, 9.805], [9.06, 0.378, 10.468], [1.365, 4.325, 12.212], [10.124, 9.054, 12.131], [3.985, 4.706, 6.171], [5.647, 3.311, 10.678], [2.14, 1.006, 10.835], [5.349, 4.508, 5.246], [6.988, 3.467, 7.079], [8.319, 2.845, 10.139], [5.765, 9.086, 13.448], [10.188, 5.199, 8.484], [9.614, 4.097, 7.446], [5.813, 1.427, 16.154], [8.946, 6.193, 8.769], [3.477, 3.138, 6.41], [0.358, 5.481, 14.166], [4.702, 2.614, 8.491], [6.572, 5.872, 12.352], [7.159, 6.684, 15.493], [4.254, 2.878, 10.027], [4.295, 1.884, 7.107], [7.126, 3.066, 11.297], [2.595, 9.152, 6.062], [4.532, 5.652, 7.422], [8.241, 4.316, 5.113], [0.747, 9.041, 7.98], [3.013, 3.957, 10.109], [0.692, 3.972, 13.646], [8.54, 8.459, 9.896], [2.24, 8.098, 12.983], [8.18, 1.117, 6.075], [0.695, 7.567, 5.703], [9.844, 1.242, 8.084], [0.072, 10.287, 5.881], [0.232, 5.026, 5.232], [1.897, 0.186, 9.485], [2.716, 5.594, 5.646], [6.854, 4.629, 5.928], [5.634, 1.477, 6.295], [7.288, 1.22, 8.486], [5.022, 6.202, 12.083], [9.772, 1.103, 6.433], [8.872, 9.422, 11.146], [5.046, 8.304, 6.874], [3.22, 8.6, 8.604], [7.485, 6.56, 11.163], [7.816, 7.018, 9.642], [6.85, 6.189, 6.438], [1.801, 9.114, 9.179], [0.929, 5.877, 7.661], [10.278, 2.436, 5.635], [1.294, 8.936, 12.014], [7.044, 1.832, 6.99], [1.842, 4.691, 19.775], [3.148, 3.126, 21.874], [2.808, 3.198, 16.254], [1.9, 6.618, 23.46], [6.003, 4.873, 23.884], [9.839, 3.064, 13.673], [8.012, 10.051, 19.734], [0.753, 4.869, 23.887], [1.9, 3.12, 23.46], [7.071, 1.377, 19.882], [8.398, 3.12, 21.875], [6.952, 8.215, 19.502], [4.355, 3.186, 18.048], [9.812, 8.368, 22.356], [7.15, 3.121, 23.461], [3.616, 6.21, 14.824], [0.419, 1.203, 18.619], [0.756, 8.369, 23.881], [4.562, 8.372, 22.356], [5.677, 10.122, 22.071], [3.797, 8.455, 16.522], [8.283, 3.068, 19.764], [6.94, 3.007, 15.033], [0.755, 1.371, 23.883], [8.397, 6.624, 21.874], [1.709, 1.982, 17.291], [6.786, 8.167, 16.131], [8.221, 6.709, 19.829], [3.196, 4.874, 23.833], [0.369, 5.086, 18.444], [0.426, 6.617, 22.071], [4.429, 4.852, 20.178], [1.532, 6.991, 18.649], [1.404, 9.806, 18.607], [0.02, 8.412, 17.987], [9.532, 8.43, 20.147], [0.428, 3.121, 22.07], [3.146, 10.12, 21.873], [9.98, 4.726, 16.5], [9.813, 4.869, 22.357], [9.596, 4.876, 20.184], [1.835, 1.47, 19.959], [8.067, 10.005, 16.26], [8.823, 1.367, 15.897], [8.447, 1.374, 23.832], [1.899, 10.119, 23.458], [3.089, 10.266, 19.741], [9.653, 8.946, 16.282], [0.781, 7.06, 16.232], [9.813, 1.371, 22.357], [6.004, 1.371, 23.886], [7.148, 6.622, 23.459], [5.665, 4.775, 18.229], [3.197, 8.371, 23.831], [3.121, 6.422, 19.781], [3.196, 1.372, 23.826], [3.892, 8.342, 20.123], [8.444, 4.872, 23.829], [4.562, 4.872, 22.357], [7.067, 5.028, 19.636], [8.448, 8.371, 23.833], [8.396, 10.122, 21.875], [2.846, 6.783, 16.459], [5.676, 3.121, 22.072], [3.147, 6.621, 21.874], [6.005, 8.374, 23.883], [4.374, 1.405, 20.227], [0.424, 10.12, 22.071], [7.1, 3.13, 17.975], [4.564, 1.371, 22.355], [7.15, 10.121, 23.462], [5.676, 6.623, 22.069], [8.319, 1.852, 13.843], [4.742, 3.191, 15.33], [4.351, 10.336, 18.25], [7.606, 10.198, 14.132], [9.577, 1.412, 20.26], [4.099, 7.386, 13.35], [7.229, 1.79, 12.263], [6.895, 9.527, 13.234], [9.78, 3.045, 18.312], [6.641, 5.572, 16.598], [4.344, 6.405, 18.068], [3.129, 3.09, 19.831], [2.145, 4.828, 17.109], [5.807, 2.519, 15.51], [9.449, 6.638, 18.249], [6.86, 10.196, 17.891], [7.472, 9.357, 12.063], [1.831, 10.498, 12.058], [5.308, 8.615, 17.735], [5.632, 1.39, 18.384], [8.555, 3.228, 16.552]]}, "structure_after_r2SCAN": {"cell_angstrom": [10.5, 10.5, 29.0], "elements": "Si O Si O Si O Si Si O O O Si O Si O O O Si O O O O Si O Si O O O O Si O O O O O O Si Si Si Si Si O O O O O Si O O O O O O O O O Si O O O Si Si O O O Si O Si O O Si Si O O Hf Hf O O Hf O Hf O O O O Hf Hf O Hf O Hf O O Hf O O O O O Hf O Hf O O O O Hf O O O O Hf O O Hf O O Hf Hf O O Hf O Hf Hf O Hf O O O Hf O O O Hf O O O O O O Hf Hf O Sc O O O O Sc O C O O O Sc O C O O O O Sc Sc Sc", "tags": "010100001111110111111101100110010010111010000111100000100001010011010010121221122121122112221112211121211111221211112211122212121221221222121222111111111111111111111", "positions_angstrom": [[3.743, 9.258, 7.211], [7.281, 4.437, 12.204], [0.996, 9.025, 6.369], [3.663, 1.588, 10.819], [5.669, 6.847, 7.377], [3.729, 0.395, 7.424], [1.188, 6.043, 6.05], [9.689, 3.949, 5.819], [6.822, 6.537, 13.83], [1.995, 3.359, 14.462], [8.986, 6.755, 15.092], [8.698, 1.477, 9.28], [1.44, 8.322, 10.505], [1.511, 3.832, 10.624], [6.398, 7.084, 8.802], [9.679, 10.39, 18.066], [1.107, 2.262, 10.722], [10.443, 6.18, 15.364], [0.362, 4.586, 9.796], [9.097, 0.425, 10.466], [1.463, 4.361, 12.122], [10.121, 9.06, 12.095], [3.985, 4.706, 6.171], [5.648, 3.32, 10.682], [2.137, 1.024, 10.814], [5.349, 4.508, 5.246], [6.988, 3.467, 7.079], [8.33, 2.884, 10.092], [5.842, 9.195, 13.428], [10.188, 5.199, 8.484], [9.614, 4.097, 7.446], [6.117, 1.482, 15.969], [8.946, 6.193, 8.769], [3.477, 3.138, 6.41], [0.607, 5.629, 14.031], [4.702, 2.614, 8.491], [6.663, 5.946, 12.276], [7.391, 6.778, 15.34], [4.263, 2.885, 10.017], [4.295, 1.884, 7.107], [7.146, 3.114, 11.254], [2.595, 9.152, 6.062], [4.532, 5.652, 7.422], [8.241, 4.316, 5.113], [0.747, 9.041, 7.98], [3.026, 3.962, 10.03], [0.849, 4.086, 13.579], [8.56, 8.524, 9.795], [2.282, 8.167, 12.978], [8.18, 1.117, 6.075], [0.695, 7.567, 5.703], [9.844, 1.242, 8.084], [0.072, 10.287, 5.881], [0.232, 5.026, 5.232], [1.909, 0.19, 9.474], [2.716, 5.594, 5.646], [6.854, 4.629, 5.928], [5.634, 1.477, 6.295], [7.288, 1.22, 8.486], [5.123, 6.308, 11.995], [9.772, 1.103, 6.433], [8.9, 9.443, 11.076], [5.046, 8.304, 6.874], [3.22, 8.6, 8.604], [7.593, 6.644, 11.131], [7.842, 7.068, 9.595], [6.85, 6.189, 6.438], [1.805, 9.12, 9.172], [0.929, 5.877, 7.661], [10.278, 2.436, 5.635], [1.299, 8.963, 12.007], [7.044, 1.832, 6.99], [2.2, 4.784, 19.562], [3.525, 3.228, 21.661], [3.098, 3.263, 16.041], [2.276, 6.72, 23.247], [6.379, 4.975, 23.671], [9.954, 3.246, 13.729], [8.341, 10.146, 19.544], [1.13, 4.971, 23.674], [2.277, 3.223, 23.247], [7.423, 1.478, 19.686], [8.774, 3.222, 21.661], [7.293, 8.308, 19.36], [4.675, 3.276, 17.832], [10.188, 8.471, 22.143], [7.526, 3.223, 23.248], [3.823, 6.236, 14.66], [0.747, 1.285, 18.406], [1.132, 8.471, 23.667], [4.939, 8.475, 22.143], [6.054, 10.224, 21.858], [4.041, 8.523, 16.33], [8.634, 3.158, 19.539], [7.211, 3.092, 14.865], [1.132, 1.473, 23.67], [8.773, 6.726, 21.66], [2.031, 2.026, 17.061], [7.031, 8.245, 16.001], [8.546, 6.801, 19.632], [3.573, 4.976, 23.619], [0.693, 5.187, 18.244], [0.802, 6.719, 21.858], [4.791, 4.948, 19.973], [1.853, 7.078, 18.47], [1.725, 9.892, 18.424], [0.328, 8.508, 17.809], [9.886, 8.525, 19.943], [0.804, 3.223, 21.857], [3.523, 10.222, 21.659], [10.232, 4.866, 16.339], [10.189, 4.971, 22.144], [9.959, 4.962, 19.978], [2.176, 1.58, 19.734], [8.324, 10.066, 16.098], [9.076, 1.404, 15.697], [8.824, 1.476, 23.619], [2.275, 10.221, 23.244], [3.415, 10.372, 19.523], [9.912, 9.019, 16.112], [1.04, 7.161, 16.098], [10.189, 1.474, 22.143], [6.381, 1.473, 23.672], [7.525, 6.724, 23.246], [5.994, 4.844, 18.054], [3.574, 8.473, 23.618], [3.459, 6.508, 19.57], [3.573, 1.475, 23.612], [4.239, 8.445, 19.867], [8.82, 4.974, 23.616], [4.939, 4.974, 22.144], [7.423, 5.111, 19.445], [8.824, 8.474, 23.619], [8.773, 10.225, 21.662], [3.103, 6.84, 16.296], [6.053, 3.224, 21.859], [3.524, 6.724, 21.66], [6.382, 8.476, 23.67], [4.729, 1.501, 20.016], [0.8, 10.222, 21.857], [7.429, 3.216, 17.77], [4.941, 1.473, 22.142], [7.527, 10.223, 23.248], [6.052, 6.725, 21.856], [8.54, 1.868, 13.687], [5.0, 3.188, 15.084], [4.627, 10.463, 18.009], [7.768, 10.239, 13.998], [9.938, 1.514, 20.059], [4.2, 7.497, 13.23], [7.3, 1.848, 12.23], [6.977, 9.592, 13.15], [10.105, 3.114, 18.077], [6.928, 5.651, 16.438], [4.649, 6.476, 17.86], [3.47, 3.182, 19.618], [2.432, 4.882, 16.927], [6.088, 2.566, 15.307], [9.761, 6.738, 18.061], [7.149, 10.268, 17.743], [7.473, 9.388, 11.954], [1.79, 10.54, 12.046], [5.543, 8.704, 17.543], [5.966, 1.477, 18.18], [8.877, 3.305, 16.293]]}, "run_times": ["melt and quench of 2 cells with the learned potential PET-MAD, 64 runs (165 atoms): 2,082 to 5,912 s each on 4 vCPUs (AMD EPYC, Intel Xeon).", "r²SCAN relaxation, 128 runs (165 atoms): 123 to 1,053 s each on 16 vCPUs (AMD EPYC, Intel Xeon).", "HSE06 single point, 4 runs (165 atoms): 531 to 640 s each on 16 vCPUs (AMD EPYC, Intel Xeon)."]}